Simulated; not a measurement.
{"formula": "Tl3La2AcS6", "space_group": "C2/m", "property": "relaxed structure and formation energy", "method": {"name": "r²SCAN+rVV10", "program": "our DFT code", "known_error": "On compounds with a large volume per atom in our tests, it missed measured formation enthalpies by 0.06 eV per atom and volumes by 1.7% on average."}, "notes": ["A learned potential took the relaxation's first steps, and DFT finished it. No distortion of lower symmetry was looked for, except any that an order of spins or orbitals brings, so the crystal may be unstable against one.", "The values with spin–orbit coupling rest on a further run, with no atom moved. All the others leave it out. In our tests on six compounds, our DFT code and VASP differed by 0.01 eV per atom on average in the coupling's effect on the formation energy.", "The hull is built from a list of measured and predicted phases of these elements, in the same method. Most of those were relaxed by a learned potential and then loosely by DFT, which in a few left the potential's cell as it was.", "Without spin–orbit coupling, which lowers free atoms of Tl, Pb, Bi and Po, the cohesive energy is too high.", "A label such as Tl1 counts that element's sites, in the structure's order.", "Our list of phases has no other structure of this formula, so none was compared.", "Actinium has no stable isotope, so this crystal is radioactive.", "The gap in r²SCAN+rVV10 is typically 20 to 30% too narrow, by our tests."], "structure": {"cell": {"a": 7.461, "b": 12.917, "c": 7.754, "beta": 108.69}, "sites": [["Tl", "2a", 0, 0, 0], ["Tl", "4g", 0, 0.3335, 0], ["La", "4h", 0, 0.1666, 0.5], ["Ac", "2d", 0, 0.5, 0.5], ["S", "4i", 0.2282, 0, 0.709], ["S", "8j", 0.2411, 0.3293, 0.7113]], "relaxed_in": "r²SCAN+rVV10", "before_relaxation": {"source": "a calculated one from the Alexandria database", "space_group": "C2/m", "cell": {"a": 7.512, "b": 13.004, "c": 7.844, "beta": 108.61}, "sites": [["Tl", "2a", 0, 0, 0], ["Tl", "4g", 0, 0.3328, 0], ["La", "4h", 0, 0.1665, 0.5], ["Ac", "2d", 0, 0.5, 0.5], ["S", "4i", 0.2272, 0, 0.7053], ["S", "8j", 0.2396, 0.3294, 0.7071]]}}, "values": {"formation_energy_eV_per_atom": -1.73, "energy_above_hull_meV_per_atom": 22, "cohesive_energy_eV_per_atom": 4.88, "band_gap_eV": 2.3, "gap_is_direct": false, "least_direct_gap_eV": 2.5, "density_g_per_cm3": 6.15, "volume_Å3_per_atom": 29.49, "magnetic_order": "none", "formation_energy_with_spin_orbit_eV_per_atom": -1.69, "band_gap_with_spin_orbit_eV": 2.25, "least_direct_gap_with_spin_orbit_eV": 2.37, "dimensions_of_bonding": 3, "is_polar": false, "nearest_neighbours_Å": {"La–S": 2.9, "Ac–S": 2.97, "Tl–S": 3.22}, "neighbours": {"Tl1": "6 S (2 at 3.23 and 4 at 3.29 Å) [TlS₆ octahedron, angles 81 to 99°]", "Tl2": "6 S (2 at 3.22, 2 at 3.29 and 2 at 3.30 Å) [TlS₆ octahedron, angles 81 to 99°]", "La": "6 S (2 at 2.90 and 4 at 2.91 Å) [LaS₆ octahedron, angles 84 to 94°]", "Ac": "6 S (2 at 2.97 and 4 at 2.98 Å) [AcS₆ octahedron, angles 84 to 96°]", "S1": "2 La at 2.90 Å, 1 Ac at 2.97 Å and 3 Tl (1 at 3.23 and 2 at 3.30 Å)", "S2": "2 La at 2.91 Å, 1 Ac at 2.98 Å and 3 Tl (1 at 3.22 and 2 at 3.29 Å)"}, "lowest_mixture_of_other_formulas": [{"formula": "TlLa5S8", "space_group": "I-4", "share_of_atoms": 0.467, "formation_energy_eV_per_atom": -2.313, "structure_is_from": "the Materials Project"}, {"formula": "Tl2S", "space_group": "P3", "share_of_atoms": 0.3, "formation_energy_eV_per_atom": -0.418, "structure_is_from": "the Materials Project"}, {"formula": "TlAc5S8", "space_group": "I-4", "share_of_atoms": 0.233, "formation_energy_eV_per_atom": -2.343, "structure_is_by_analogy": true}], "energy_above_that_mixture_meV_per_atom": 22}, "notes_on_the_results": {"notes": ["Through its 6 S, each Tl shares edges with 6 Tl, 4 La and 2 Ac, and corners with 4 La and 2 Ac. Through its 6 S, La shares edges with 6 Tl, 3 La and 3 Ac, and corners with 6 Tl. Through its 6 S, Ac shares edges with 6 Tl and 6 La, and corners with 6 Tl.", "The formation energy is relative to hcp Tl, double hcp La, fcc Ac and orthorhombic S₈.", "No moments survive from a start with parallel spins.", "The band gap is indirect, from the zone-boundary point k = (0, 0, 0.5) to a point near k = (0.4, 0.8, −0.4). The least direct gap lies at the zone-boundary point k = (0, 0, 0.5). Here k is in the reciprocal axes of the conventional cell."]}, "run_times": {"relaxation_and_ground_state": ["The learned potential PET-MAD, first guess at the structure, which DFT may not use (12 atoms): 12 s on 4 vCPUs (AMD EPYC).", "Our DFT code, r²SCAN+rVV10 single point, 2 runs (12 atoms, 3×3×3 k-mesh): 35 s and 86 s (spin-polarised) on 4 vCPUs (Intel Xeon).", "Our DFT code, r²SCAN+rVV10 relaxation, 2 runs (12 atoms): 16 s (5×5×5 k-mesh, 2 steps) and 77 s (3×3×3 k-mesh, 9 steps) on 16 vCPUs (AMD EPYC).", "Our DFT code, r²SCAN+rVV10 single point with band energies, 2 runs (12 atoms, 3×3×3 k-mesh): 16 s (bands at 38 k-points) and 18 s (bands at 70 k-points) on 16 vCPUs (Intel Xeon).", "Our DFT code, r²SCAN+rVV10 single point with band energies (12 atoms, 3×3×3 k-mesh, bands at 15 k-points): 33 s on 4 vCPUs (Intel Xeon).", "Our DFT code, r²SCAN+rVV10+SOC single point with band energies (12 atoms, 3×3×3 k-mesh, bands at 13 k-points): 42 s on 16 vCPUs (AMD EPYC).", "Together these used 56 vCPU-minutes."]}}